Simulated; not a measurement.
{"defect": "a vacancy of Ge", "place": "4.8 Å into the Ge from interface 2, Ge(110) under GeO₂", "stack": "GeO₂ on Ge(110)", "series": ["the Ge vacancy in a stack of GeO₂ on Ge(110), by its depth at interface 2, Ge(110) under GeO₂"], "model": "The clean cell has 202 atoms and is 11.4 × 12.0 Å in the plane. It repeats 16 Å of Ge and 12 Å of amorphous GeO₂, with no vacuum. In the plane the Ge has r²SCAN's lattice constant (a = 5.677 Å). The film is one small, fully bonded network of about 3.7 g/cm³, which stands in for the glass. The channel's atoms with one, two and three bonds to O number 10, 0 and 1 at interface 1, and 10, 0 and 1 at interface 2. The cell is one of 48 networks that were annealed by switching bonds under a model of springs, with four H atoms on chosen sorts of site. The learned potential PET-MAD relaxed the lowest, and r²SCAN chose among eight for a low energy, a clean gap, a small field in the channel and a usual density. The cell was aged until 47 anneals and pushes with PET-MAD proposed nothing that r²SCAN put 0.01 eV lower. r²SCAN then relaxed its atoms and its period. A real interface has many local structures, and this is only one.", "method": "Plane-wave PAW DFT in our DFT code, with waves that fade out about a cutoff of 510 eV and end at 561, the one k-point (¼, ¼, ¼) and 0.01 eV of Gaussian smearing. The meta-GGA r²SCAN and the screened hybrid HSE06 each relaxed all the atoms, at a fixed lattice. The learned potential PET-MAD, which knows no charge, relaxed 62 starts near this site and proposed 20 forms. Rough neutral single points, and then the relaxed states' orbitals, suggested which charges could be stable with the Fermi level between about -0.2 and 1.1 eV on HSE06's scale below. No charge past ±4 was tried, nor past ±2 in a cell that differs from the clean one only by an O atom or an added H. r²SCAN relaxed the likeliest forms, and some that were built by rule, with the charge +4, +3, +2, +1, 0, −1, −2, −3 or −4. In each charge that it held, it also relaxed any new form among the lowest two that another learned potential found from those forms and 32 or more distortions. That search had two rounds, whose starts and forms are counted together, repeats included. The second had more and other distortions, and handed up to twice as many forms to r²SCAN. HSE06 relaxed the lowest of them and further starts, with the charge +2, +1, 0, −1, −2, −3 or −4. Each charge's lowest state was then solved again, in every functional, with a free spin and a search for lower electronic states. A charge counts only if it stays at the defect. Its periodic images are removed by this study's own solution of Komsa and Pasquarello's model, with a Gaussian charge and a fitted dipole between layers of calculated permittivity, lined up at the far atoms. As a check, HSE06 relaxed each state again in a cell of twice the area, without that search. A layer's band edges are calculated apart, in the same functional on a k-mesh, and lined up by the potential at its inner atoms. They are the bulk material's, and lack a thin layer's confinement, though a monolayer's are those of the lone sheet. A crystal's have r²SCAN's shift from spin–orbit coupling, which nothing else has, and a glass's lie in the tails of its bands. No energy has vibrations or temperature.", "known_errors": "Against 10 measured levels of dangling bonds at Si and SiC under SiO₂, HSE06 was 0.58 eV off on average (28% of the gap). That failed our check, as it did no better between like cases than predicting no change. On Si its +1/0 levels were on average 0.31 eV too low (28%), and its 0/−1 levels 0.13 eV too high (12%). On SiC those of a C adatom over a second-layer C, which may not be the measured centre, were 2.01 eV too high (62%). Against 46 measured levels of main-group defects in bulk crystals, placed in the middle of such stacks' channels, HSE06 gave a value for 43, and was 0.13 eV off on average (7% of the gap). That missed our marks, but beat predicting no change between like cases. Against 24 measured levels of transition metals placed likewise, HSE06 was 0.18 eV off on average (13% of the gap). That passed our check. Against 9 measured levels in insulators, which are less surely assigned, HSE06 gave a value for 7, and was 0.54 eV off on average (8% of the insulator's calculated gap), mostly too low. That missed our marks, but beat predicting no change between like cases. Against 36 measured valence offsets at insulators, HSE06 was 0.73 eV off on average (36% of their size), mostly too low. That missed our marks, but beat predicting no change between like cases. HSE06's isotropic hyperfine couplings were a median of 22% from 9 measured ones. That missed our marks, but beat predicting no change between like cases. This stack's HSE06 barrier for holes from Ge into amorphous GeO₂, as a mean over its interfaces, is 0.70 eV (17%) under the median of 3 laboratories' measurements, which span 0.9 eV. A 4×4 k-mesh moved r²SCAN's formation energies of seven defects by up to 0.03 eV (about 1%) in a stack on Si that is 12 Å wide, and a Si vacancy's by 0.18 eV (about 5%) in one of 11 Å. The search for forms had one round unless the method says two, and it can miss a lower one, above all in a glass. After one round, a harder search put some charge over 0.1 eV lower in r²SCAN in 18 of 70 random defects, by 0.55 eV on average (19% of those formation energies) and up to 1.3. After two, a third round did so in 8 of 50 others, by 0.47 eV on average (23% of those formation energies) and up to 1.0. A state with fewer than two unpaired electrons had our DFT code's light search for lower electronic states, and its standard one lowered none of 180 such states. In 139 defects, VASP's r²SCAN levels on the same structures differed by 0.02 eV on average (0.8% of the first layer's HSE06 gap).", "notes": ["At a level outside the gap of Ge, one of the two charges would in time give its carrier to those bands. It stays at the defect here, since this thin cell's gap is wider or its own atoms hold it."], "conventions": "Edges, levels and orbitals count from each functional's own valence edge of Ge, where that layer comes nearest to the defect. A formation energy has the Fermi level there, and exchanges atoms with Ge. A solid element has its r²SCAN structure, a dense k-mesh, and no spin unless it's Cr, Mn, Fe, Co or Ni. Atoms keep their numbers in the clean stack. The near atoms' places count from the defect's centre, with z across the layers. Each is at its periodic image nearest that, so a bond may cross the cell's edge. An IAO charge is an atom's charge in our DFT code's intrinsic atomic orbitals. A distortion includes any shift of whole layers against each other, which so small a cell can exaggerate.", "the_site_in_the_clean_stack_in_HSE06": {"atoms": [{"atom": "Ge30", "bonds_angstrom": ["Ge 2.448", "Ge 2.467", "Ge 2.473", "Ge 2.499"], "bond_angles_degrees": [106.1, 107.0, 108.4, 111.1, 112.0, 112.0], "iao_charge": 0.0}], "distances_between_its_neighbours_angstrom": [3.95, 3.96, 3.99, 4.08, 4.12, 4.12]}, "band_edges_eV": {"HSE06": {"Ge": {"valence": 0.0, "conduction": 0.67}, "amorphous GeO₂": {"valence": -3.41, "conduction": 1.78}}, "HISS": {"Ge": {"valence": 0.0, "conduction": 0.93}, "amorphous GeO₂": {"valence": -3.92, "conduction": 2.36}}, "TASK": {"Ge": {"valence": 0.0, "conduction": 0.73}, "amorphous GeO₂": {"valence": -2.99, "conduction": 2.24}}, "r²SCAN": {"Ge": {"valence": 0.0, "conduction": 0.26}, "amorphous GeO₂": {"valence": -2.74, "conduction": 1.2}}, "G₀W₀ from HSE06, in the bulk crystal, on HSE06's scale, with no like correction to the defect's levels": {"known_error": "G₀W₀'s edges aren't shown to be better than the hybrids'.", "Ge": {"valence": -0.51, "conduction": 0.27}}}, "lowest held charges as the Fermi level rises through the gap of Ge": {"HSE06": ["−1", "−2", "−3"], "HISS": ["0", "−1", "−2", "−3"], "TASK": ["−1", "−2", "−3"], "r²SCAN": ["−1", "−2"]}, "charge_transition_levels": [{"charges": "+1/0", "eV": {"HSE06": -0.37, "HISS": -0.09, "TASK": -0.52, "r²SCAN": -0.45}, "against Ge": {"under the valence edge": ["HSE06", "HISS", "TASK", "r²SCAN"]}, "in_HSE06": {"both_charges_can_be_the_lowest": true, "mass_weighted_distortion_angstrom_root_u": 15.2, "from the edges of Ge, eV": {"over_valence": -0.37, "under_conduction": 1.04}, "from the edges of amorphous GeO₂, eV": {"over_valence": 3.03, "under_conduction": 2.15}, "at the fixed atoms of charge +1": {"vertical_level_eV": -0.14, "relaxation_energy_eV": 0.23}, "eV in a cell of twice the area": -0.39}}, {"charges": "0/−1", "eV": {"HSE06": -0.04, "HISS": 0.09, "TASK": -0.17, "r²SCAN": -0.23}, "against Ge": {"under the valence edge": ["HSE06", "TASK", "r²SCAN"], "in the gap": ["HISS"]}, "in_HSE06": {"both_charges_can_be_the_lowest": true, "mass_weighted_distortion_angstrom_root_u": 4.8, "from the edges of Ge, eV": {"over_valence": -0.04, "under_conduction": 0.7}, "from the edges of amorphous GeO₂, eV": {"over_valence": 3.37, "under_conduction": 1.82}, "at the fixed atoms of charge 0": {"vertical_level_eV": 0.13, "relaxation_energy_eV": 0.16}, "at the fixed atoms of charge −1": {"vertical_level_eV": -0.2, "relaxation_energy_eV": 0.16}, "eV in a cell of twice the area": 0.02}}, {"charges": "−1/−2", "eV": {"HSE06": 0.2, "HISS": 0.44, "TASK": 0.17, "r²SCAN": 0.04}, "against Ge": {"in the gap": ["HSE06", "HISS", "TASK", "r²SCAN"]}, "in_HSE06": {"both_charges_can_be_the_lowest": true, "from the edges of Ge, eV": {"over_valence": 0.2, "under_conduction": 0.47}, "from the edges of amorphous GeO₂, eV": {"over_valence": 3.6, "under_conduction": 1.58}, "at the fixed atoms of charge −1": {"vertical_level_eV": 0.39, "relaxation_energy_eV": 0.19}, "at the fixed atoms of charge −2": {"vertical_level_eV": 0.04, "relaxation_energy_eV": 0.16}, "eV in a cell of twice the area": 0.14}}, {"charges": "−2/−3", "eV": {"HSE06": 0.55, "HISS": 0.76, "TASK": 0.5, "r²SCAN": 0.34}, "against Ge": {"in the gap": ["HSE06", "HISS", "TASK"], "over the conduction edge": ["r²SCAN"]}, "in_HSE06": {"both_charges_can_be_the_lowest": true, "mass_weighted_distortion_angstrom_root_u": 3.7, "from the edges of Ge, eV": {"over_valence": 0.55, "under_conduction": 0.12}, "from the edges of amorphous GeO₂, eV": {"over_valence": 3.96, "under_conduction": 1.23}, "at the fixed atoms of charge −2": {"vertical_level_eV": 0.67, "relaxation_energy_eV": 0.12}, "at the fixed atoms of charge −3": {"vertical_level_eV": 0.46, "relaxation_energy_eV": 0.09}, "eV in a cell of twice the area": 0.53}}, {"charges": "−3/−4", "eV": {"HSE06": 0.71, "HISS": 0.98, "TASK": 0.73, "r²SCAN": 0.52}, "against Ge": {"over the conduction edge": ["HSE06", "HISS", "TASK", "r²SCAN"]}, "in_HSE06": {"both_charges_can_be_the_lowest": true, "mass_weighted_distortion_angstrom_root_u": 3.2, "from the edges of Ge, eV": {"over_valence": 0.71, "under_conduction": -0.04}, "from the edges of amorphous GeO₂, eV": {"over_valence": 4.11, "under_conduction": 1.07}, "at the fixed atoms of charge −3": {"vertical_level_eV": 0.86, "relaxation_energy_eV": 0.15}, "at the fixed atoms of charge −4": {"vertical_level_eV": 0.63, "relaxation_energy_eV": 0.08}, "eV in a cell of twice the area": 0.72}}], "U = E(q+1) + E(q−1) − 2E(q), in eV, by q": {"+1": {"r²SCAN": 0.2}, "0": {"HSE06": 0.34, "HISS": 0.19, "TASK": 0.35, "r²SCAN": 0.22}, "−1": {"HSE06": 0.23, "HISS": 0.34, "TASK": 0.33, "r²SCAN": 0.26}, "−2": {"HSE06": 0.35, "HISS": 0.32, "TASK": 0.34, "r²SCAN": 0.31}, "−3": {"HSE06": 0.16, "HISS": 0.22, "TASK": 0.23, "r²SCAN": 0.18}}, "charge_states": [{"charge": "+1", "formation_energy_eV": {"HSE06": 3.82, "HISS": 4.19, "r²SCAN": 3.75}, "in_HSE06": {"net_spin_moment_mu_B": 1, "atoms": [{"atom": "Ge31", "bonds_angstrom": {"Ge37": 2.496, "Ge29": 2.527, "Ge23": 2.542}, "bond_angles_degrees": [97.4, 99.5, 108.0], "iao_charge": -0.01, "iao_charge_in_the_clean_stack": -0.01}, {"atom": "Ge27", "bonds_angstrom": {"Ge17": 2.4, "Ge47": 2.407, "Ge35": 2.438}, "bond_angles_degrees": [110.8, 111.5, 118.5], "iao_charge": 0.09, "iao_charge_in_the_clean_stack": -0.01}, {"atom": "Ge39", "bonds_angstrom": {"Ge55": 2.471, "Ge40": 2.494, "Ge48": 2.569}, "bond_angles_degrees": [100.2, 100.6, 107.7], "iao_charge": 0.0, "iao_charge_in_the_clean_stack": 0.0}, {"atom": "Ge18", "bonds_angstrom": {"Ge20": 2.457, "Ge24": 2.478, "Ge7": 2.501}, "bond_angles_degrees": [108.8, 115.1, 117.0], "iao_charge": -0.03, "iao_charge_in_the_clean_stack": 0.0}], "distances_across_the_defect_angstrom": {"Ge31–Ge39": 3.12, "Ge31–Ge18": 3.92, "Ge31–Ge27": 3.92, "Ge27–Ge39": 3.94, "Ge39–Ge18": 4.06, "Ge27–Ge18": 4.41}, "largest_move_of_a_host_atom_angstrom": {"within 5 Å": 0.46, "beyond": 0.19}, "hirshfeld_spins": {"Ge18": 0.52}, "hyperfine_couplings_MHz": [{"atom": "Ge18", "isotope": "Ge-73", "isotropic": -113.6, "principal_values": [-165.3, -88.4, -87.3]}, {"atom": "Ge7", "isotope": "Ge-73", "isotropic": -33.3, "principal_values": [-37.9, -31.6, -30.4]}, {"atom": "Ge12", "isotope": "Ge-73", "isotropic": -15.2, "principal_values": [-20.0, -13.0, -12.6]}, {"atom": "Ge2", "isotope": "Ge-73", "isotropic": -12.5, "principal_values": [-16.5, -10.6, -10.3]}], "localised_orbitals": [{"eV": -0.87, "spin": "up", "filling": 1.0, "share_on_the_near_atoms": 0.43, "largest_shares": {"Ge18": 0.2, "Ge12": 0.03, "Ge27": 0.03}}, {"eV": -0.14, "spin": "up", "filling": 0.0, "share_on_the_near_atoms": 0.57, "largest_shares": {"Ge39": 0.12, "Ge27": 0.11, "Ge31": 0.11, "Ge48": 0.04}}, {"eV": -0.14, "spin": "down", "filling": 0.0, "share_on_the_near_atoms": 0.56, "largest_shares": {"Ge27": 0.12, "Ge39": 0.12, "Ge31": 0.1, "Ge48": 0.04}}, {"eV": 0.14, "spin": "down", "filling": 0.0, "share_on_the_near_atoms": 0.62, "largest_shares": {"Ge27": 0.17, "Ge31": 0.1, "Ge39": 0.09, "Ge18": 0.04}}], "included_correction_for_periodic_images_eV": 0.03, "near_atoms_angstrom": {"Ge31": [-1.12, -1.71, 0.3], "Ge39": [1.09, -0.19, 1.89], "Ge18": [1.43, -0.02, -2.15], "Ge27": [-1.58, 2.18, 0.21], "Ge23": [-2.64, -1.84, -1.74], "Ge48": [2.64, 1.85, 2.08], "Ge20": [2.78, 2.01, -1.81], "Ge29": [0.03, -3.94, -0.02], "Ge17": [-2.94, 2.03, -1.76], "Ge40": [2.74, -2.05, 2.04], "Ge35": [0.0, 4.03, 0.07], "Ge37": [-2.82, -1.98, 2.1], "Ge24": [2.91, -2.0, -2.0], "Ge55": [-0.09, -0.05, 4.06], "Ge7": [-0.16, 0.08, -4.08], "Ge47": [-2.92, 1.97, 2.19], "Ge9": [-1.6, 2.04, -3.76]}}, "change of HSE06's formation energy in a cell of twice the area, eV": 0.08, "higher_forms_without_the_electronic_search": {"r²SCAN": [{"eV_higher": 0.07, "net_spin_moment_mu_B": 1}]}}, {"charge": "0", "formation_energy_eV": {"HSE06": 3.45, "HISS": 4.1, "r²SCAN": 3.3}, "in_HSE06": {"net_spin_moment_mu_B": 0, "atoms": [{"atom": "Ge31", "bonds_angstrom": {"Ge23": 2.454, "Ge29": 2.499, "Ge37": 2.645}, "bond_angles_degrees": [96.7, 101.7, 103.7], "iao_charge": -0.01, "iao_charge_in_the_clean_stack": -0.01}, {"atom": "Ge27", "bonds_angstrom": {"Ge47": 2.44, "Ge35": 2.464, "Ge17": 2.528}, "bond_angles_degrees": [97.5, 101.3, 109.3], "iao_charge": -0.01, "iao_charge_in_the_clean_stack": -0.01}, {"atom": "Ge39", "bonds_angstrom": {"Ge55": 2.467, "Ge48": 2.473, "Ge40": 2.6}, "bond_angles_degrees": [99.3, 100.0, 102.7], "iao_charge": -0.06, "iao_charge_in_the_clean_stack": 0.0}, {"atom": "Ge18", "bonds_angstrom": {"Ge24": 2.5, "Ge7": 2.555, "Ge20": 2.57}, "bond_angles_degrees": [101.3, 107.7, 115.1], "iao_charge": 0.01, "iao_charge_in_the_clean_stack": 0.0}], "distances_across_the_defect_angstrom": {"Ge27–Ge39": 3.11, "Ge31–Ge18": 3.13, "Ge31–Ge39": 3.58, "Ge31–Ge27": 3.65, "Ge39–Ge18": 3.8, "Ge27–Ge18": 3.91}, "largest_move_of_a_host_atom_angstrom": {"within 5 Å": 0.53, "beyond": 0.35}, "localised_orbitals": [{"eV": 0.12, "spin": "both", "filling": 0.0, "share_on_the_near_atoms": 0.61, "largest_shares": {"Ge18": 0.14, "Ge31": 0.12, "Ge37": 0.05, "Ge39": 0.04}}, {"eV": 0.32, "spin": "both", "filling": 0.0, "share_on_the_near_atoms": 0.58, "largest_shares": {"Ge27": 0.13, "Ge39": 0.09, "Ge31": 0.07, "Ge18": 0.05}}], "included_correction_for_periodic_images_eV": 0.0, "near_atoms_angstrom": {"Ge31": [-1.06, -1.75, -0.19], "Ge39": [1.08, 0.27, 1.85], "Ge27": [-1.18, 1.85, 0.4], "Ge18": [1.13, -0.31, -1.9], "Ge20": [2.59, 1.79, -1.66], "Ge17": [-2.76, 1.89, -1.56], "Ge37": [-2.65, -1.83, 1.92], "Ge40": [2.63, -1.81, 1.97], "Ge23": [-2.81, -2.01, -1.89], "Ge29": [0.03, -4.0, -0.1], "Ge35": [-0.01, 4.0, 0.13], "Ge7": [-0.25, -0.05, -4.03], "Ge55": [-0.01, 0.11, 4.06], "Ge24": [2.87, -2.1, -1.98], "Ge48": [2.76, 2.04, 2.21], "Ge47": [-2.85, 2.05, 2.17], "Ge9": [-1.61, 1.94, -3.68]}}, "change of HSE06's formation energy in a cell of twice the area, eV": 0.06, "higher_forms_without_the_electronic_search": {"HSE06": [{"eV_higher": 0.06, "net_spin_moment_mu_B": 2}], "r²SCAN": [{"eV_higher": 0.01, "net_spin_moment_mu_B": 2}, {"eV_higher": 0.09, "net_spin_moment_mu_B": 0}]}}, {"charge": "−1", "formation_energy_eV": {"HSE06": 3.41, "HISS": 4.19, "r²SCAN": 3.08}, "in_HSE06": {"net_spin_moment_mu_B": 1, "atoms": [{"atom": "Ge31", "bonds_angstrom": {"Ge23": 2.466, "Ge29": 2.506, "Ge37": 2.565}, "bond_angles_degrees": [96.2, 98.3, 102.1], "iao_charge": -0.1, "iao_charge_in_the_clean_stack": -0.01}, {"atom": "Ge27", "bonds_angstrom": {"Ge47": 2.454, "Ge35": 2.467, "Ge17": 2.533}, "bond_angles_degrees": [96.6, 100.4, 108.9], "iao_charge": 0.01, "iao_charge_in_the_clean_stack": -0.01}, {"atom": "Ge39", "bonds_angstrom": {"Ge55": 2.48, "Ge48": 2.489, "Ge40": 2.61}, "bond_angles_degrees": [98.0, 99.2, 102.2], "iao_charge": -0.04, "iao_charge_in_the_clean_stack": 0.0}, {"atom": "Ge18", "bonds_angstrom": {"Ge24": 2.495, "Ge20": 2.52, "Ge7": 2.524}, "bond_angles_degrees": [102.2, 108.5, 111.8], "iao_charge": -0.08, "iao_charge_in_the_clean_stack": 0.0}], "distances_across_the_defect_angstrom": {"Ge27–Ge39": 3.03, "Ge31–Ge18": 3.34, "Ge31–Ge39": 3.4, "Ge31–Ge27": 3.52, "Ge39–Ge18": 3.73, "Ge27–Ge18": 3.83}, "largest_move_of_a_host_atom_angstrom": {"within 5 Å": 0.48, "beyond": 0.22}, "hirshfeld_spins": {"Ge18": 0.26, "Ge31": 0.16, "Ge37": 0.07, "Ge7": 0.06}, "hyperfine_couplings_MHz": [{"atom": "Ge31", "isotope": "Ge-73", "isotropic": -197.1, "principal_values": [-209.0, -192.7, -189.7]}, {"atom": "Ge18", "isotope": "Ge-73", "isotropic": -170.6, "principal_values": [-194.8, -159.2, -157.9]}, {"atom": "Ge37", "isotope": "Ge-73", "isotropic": -42.7, "principal_values": [-49.0, -40.1, -39.1]}, {"atom": "Ge7", "isotope": "Ge-73", "isotropic": -29.0, "principal_values": [-33.6, -27.1, -26.3]}], "localised_orbitals": [{"eV": -0.33, "spin": "down", "filling": 1.0, "share_on_the_near_atoms": 0.48, "largest_shares": {"Ge39": 0.09, "Ge31": 0.08, "Ge18": 0.06, "Ge48": 0.04}}, {"eV": -0.2, "spin": "up", "filling": 1.0, "share_on_the_near_atoms": 0.63, "largest_shares": {"Ge31": 0.18, "Ge18": 0.15, "Ge37": 0.06, "Ge20": 0.04}}, {"eV": 0.39, "spin": "down", "filling": 0.0, "share_on_the_near_atoms": 0.6, "largest_shares": {"Ge18": 0.14, "Ge31": 0.07, "Ge27": 0.07, "Ge39": 0.05}}, {"eV": 0.48, "spin": "up", "filling": 0.0, "share_on_the_near_atoms": 0.54, "largest_shares": {"Ge27": 0.15, "Ge39": 0.11, "Ge40": 0.06, "Ge17": 0.05}}, {"eV": 0.56, "spin": "down", "filling": 0.0, "share_on_the_near_atoms": 0.59, "largest_shares": {"Ge27": 0.1, "Ge31": 0.09, "Ge18": 0.08, "Ge39": 0.07}}], "included_correction_for_periodic_images_eV": 0.05, "near_atoms_angstrom": {"Ge31": [-1.1, -1.7, 0.0], "Ge39": [1.03, 0.24, 1.81], "Ge27": [-1.15, 1.8, 0.39], "Ge18": [1.2, -0.18, -1.9], "Ge17": [-2.74, 1.87, -1.57], "Ge20": [2.67, 1.85, -1.73], "Ge40": [2.62, -1.83, 1.95], "Ge23": [-2.76, -2.02, -1.8], "Ge37": [-2.74, -1.93, 1.95], "Ge29": [-0.04, -3.97, -0.07], "Ge35": [-0.01, 3.98, 0.12], "Ge7": [-0.14, -0.02, -4.03], "Ge55": [-0.04, 0.07, 4.03], "Ge48": [2.74, 2.01, 2.18], "Ge24": [2.87, -2.03, -1.99], "Ge47": [-2.85, 2.01, 2.15], "Ge9": [-1.57, 1.93, -3.68]}}, "change of HSE06's formation energy in a cell of twice the area, eV": 0.12}, {"charge": "−2", "formation_energy_eV": {"HSE06": 3.61, "HISS": 4.63, "r²SCAN": 3.11}, "in_HSE06": {"net_spin_moment_mu_B": 0, "atoms": [{"atom": "Ge31", "bonds_angstrom": {"Ge29": 2.496, "Ge23": 2.503, "Ge37": 2.521}, "bond_angles_degrees": [94.6, 94.7, 103.0], "iao_charge": -0.12, "iao_charge_in_the_clean_stack": -0.01}, {"atom": "Ge27", "bonds_angstrom": {"Ge35": 2.457, "Ge47": 2.476, "Ge17": 2.524}, "bond_angles_degrees": [95.4, 100.4, 108.4], "iao_charge": 0.0, "iao_charge_in_the_clean_stack": -0.01}, {"atom": "Ge39", "bonds_angstrom": {"Ge55": 2.491, "Ge48": 2.537, "Ge40": 2.604}, "bond_angles_degrees": [95.4, 99.0, 99.6], "iao_charge": -0.01, "iao_charge_in_the_clean_stack": 0.0}, {"atom": "Ge18", "bonds_angstrom": {"Ge20": 2.503, "Ge7": 2.515, "Ge24": 2.525}, "bond_angles_degrees": [98.6, 105.5, 106.0], "iao_charge": -0.17, "iao_charge_in_the_clean_stack": 0.0}], "distances_across_the_defect_angstrom": {"Ge27–Ge39": 3.0, "Ge31–Ge39": 3.12, "Ge31–Ge18": 3.37, "Ge31–Ge27": 3.49, "Ge39–Ge18": 3.55, "Ge27–Ge18": 3.61}, "largest_move_of_a_host_atom_angstrom": {"within 5 Å": 0.54, "beyond": 0.21}, "localised_orbitals": [{"eV": -0.15, "spin": "both", "filling": 1.0, "share_on_the_near_atoms": 0.5, "largest_shares": {"Ge18": 0.15, "Ge39": 0.07, "Ge7": 0.05, "Ge55": 0.04}}, {"eV": 0.05, "spin": "both", "filling": 1.0, "share_on_the_near_atoms": 0.6, "largest_shares": {"Ge31": 0.18, "Ge18": 0.08, "Ge37": 0.06, "Ge29": 0.05}}, {"eV": 0.69, "spin": "both", "filling": 0.0, "share_on_the_near_atoms": 0.54, "largest_shares": {"Ge27": 0.13, "Ge39": 0.1, "Ge40": 0.06, "Ge17": 0.04}}], "included_correction_for_periodic_images_eV": 0.18, "near_atoms_angstrom": {"Ge39": [0.95, 0.12, 1.74], "Ge31": [-1.07, -1.69, 0.19], "Ge18": [1.13, -0.08, -1.8], "Ge27": [-1.11, 1.8, 0.33], "Ge17": [-2.73, 1.9, -1.6], "Ge23": [-2.67, -1.97, -1.71], "Ge20": [2.71, 1.87, -1.79], "Ge40": [2.62, -1.87, 1.95], "Ge48": [2.69, 1.93, 2.13], "Ge24": [2.82, -1.94, -1.98], "Ge29": [-0.07, -3.96, -0.05], "Ge37": [-2.81, -2.01, 1.98], "Ge35": [-0.01, 3.98, 0.1], "Ge55": [-0.07, 0.02, 4.01], "Ge7": [-0.04, 0.02, -4.02], "Ge47": [-2.83, 1.97, 2.1], "Ge9": [-1.54, 1.93, -3.7]}}, "change of HSE06's formation energy in a cell of twice the area, eV": 0.07, "higher_forms_without_the_electronic_search": {"HSE06": [{"eV_higher": 0.13, "net_spin_moment_mu_B": 2}], "r²SCAN": [{"eV_higher": 0.11, "net_spin_moment_mu_B": 2}]}}, {"charge": "−3", "formation_energy_eV": {"HSE06": 4.16, "HISS": 5.39, "r²SCAN": 3.46}, "in_HSE06": {"net_spin_moment_mu_B": 1, "atoms": [{"atom": "Ge31", "bonds_angstrom": {"Ge23": 2.501, "Ge37": 2.527, "Ge29": 2.53}, "bond_angles_degrees": [93.4, 94.1, 99.6], "iao_charge": -0.13, "iao_charge_in_the_clean_stack": -0.01}, {"atom": "Ge27", "bonds_angstrom": {"Ge47": 2.479, "Ge35": 2.49, "Ge17": 2.5}, "bond_angles_degrees": [95.3, 99.4, 103.8], "iao_charge": -0.06, "iao_charge_in_the_clean_stack": -0.01}, {"atom": "Ge39", "bonds_angstrom": {"Ge55": 2.506, "Ge48": 2.514, "Ge40": 2.56}, "bond_angles_degrees": [96.9, 97.6, 98.0], "iao_charge": -0.07, "iao_charge_in_the_clean_stack": 0.0}, {"atom": "Ge18", "bonds_angstrom": {"Ge20": 2.504, "Ge24": 2.527, "Ge7": 2.539}, "bond_angles_degrees": [98.6, 104.8, 105.7], "iao_charge": -0.15, "iao_charge_in_the_clean_stack": 0.0}], "distances_across_the_defect_angstrom": {"Ge27–Ge39": 3.12, "Ge31–Ge39": 3.14, "Ge31–Ge27": 3.29, "Ge31–Ge18": 3.3, "Ge39–Ge18": 3.45, "Ge27–Ge18": 3.52}, "largest_move_of_a_host_atom_angstrom": {"within 5 Å": 0.52, "beyond": 0.19}, "hirshfeld_spins": {"Ge27": 0.18, "Ge39": 0.09, "Ge40": 0.06, "Ge17": 0.05}, "hyperfine_couplings_MHz": [{"atom": "Ge27", "isotope": "Ge-73", "isotropic": -179.7, "principal_values": [-195.9, -172.3, -171.1]}, {"atom": "Ge39", "isotope": "Ge-73", "isotropic": -127.0, "principal_values": [-132.7, -125.2, -123.1]}, {"atom": "Ge40", "isotope": "Ge-73", "isotropic": -33.9, "principal_values": [-40.4, -30.9, -30.3]}, {"atom": "Ge17", "isotope": "Ge-73", "isotropic": -13.1, "principal_values": [-18.0, -11.0, -10.2]}], "localised_orbitals": [{"eV": 0.11, "spin": "down", "filling": 1.0, "share_on_the_near_atoms": 0.55, "largest_shares": {"Ge18": 0.16, "Ge39": 0.09, "Ge7": 0.06, "Ge55": 0.04}}, {"eV": 0.24, "spin": "up", "filling": 1.0, "share_on_the_near_atoms": 0.61, "largest_shares": {"Ge31": 0.18, "Ge18": 0.09, "Ge37": 0.06, "Ge29": 0.05}}, {"eV": 0.3, "spin": "down", "filling": 1.0, "share_on_the_near_atoms": 0.62, "largest_shares": {"Ge31": 0.19, "Ge18": 0.07, "Ge37": 0.06, "Ge29": 0.05}}, {"eV": 0.48, "spin": "up", "filling": 1.0, "share_on_the_near_atoms": 0.49, "largest_shares": {"Ge27": 0.11, "Ge39": 0.08, "Ge40": 0.04, "Ge17": 0.04}}, {"eV": 0.88, "spin": "down", "filling": 0.0, "share_on_the_near_atoms": 0.53, "largest_shares": {"Ge27": 0.15, "Ge39": 0.08, "Ge40": 0.05, "Ge17": 0.05}}], "included_correction_for_periodic_images_eV": 0.39, "near_atoms_angstrom": {"Ge31": [-1.1, -1.58, 0.15], "Ge39": [1.06, 0.08, 1.7], "Ge27": [-1.18, 1.7, 0.24], "Ge18": [1.13, -0.07, -1.75], "Ge20": [2.7, 1.88, -1.77], "Ge23": [-2.72, -1.97, -1.71], "Ge17": [-2.83, 1.95, -1.62], "Ge40": [2.67, -1.88, 2.01], "Ge29": [-0.1, -3.9, -0.04], "Ge35": [-0.07, 3.93, 0.1], "Ge24": [2.82, -1.93, -1.97], "Ge55": [-0.01, 0.02, 3.96], "Ge48": [2.72, 1.91, 2.16], "Ge37": [-2.81, -2.01, 1.97], "Ge7": [-0.06, 0.03, -3.99], "Ge47": [-2.84, 1.98, 2.06], "Ge9": [-1.59, 1.94, -3.69]}}, "change of HSE06's formation energy in a cell of twice the area, eV": 0.04}, {"charge": "−4", "formation_energy_eV": {"HSE06": 4.87, "HISS": 6.37, "r²SCAN": 3.98}, "in_HSE06": {"net_spin_moment_mu_B": 0, "atoms": [{"atom": "Ge31", "bonds_angstrom": {"Ge23": 2.51, "Ge37": 2.539, "Ge29": 2.555}, "bond_angles_degrees": [92.3, 93.1, 97.2], "iao_charge": -0.1, "iao_charge_in_the_clean_stack": -0.01}, {"atom": "Ge27", "bonds_angstrom": {"Ge47": 2.503, "Ge17": 2.503, "Ge35": 2.538}, "bond_angles_degrees": [92.2, 95.6, 97.4], "iao_charge": -0.12, "iao_charge_in_the_clean_stack": -0.01}, {"atom": "Ge39", "bonds_angstrom": {"Ge48": 2.511, "Ge55": 2.515, "Ge40": 2.516}, "bond_angles_degrees": [96.0, 98.1, 98.3], "iao_charge": -0.1, "iao_charge_in_the_clean_stack": 0.0}, {"atom": "Ge18", "bonds_angstrom": {"Ge20": 2.506, "Ge24": 2.524, "Ge7": 2.558}, "bond_angles_degrees": [99.0, 104.1, 106.0], "iao_charge": -0.14, "iao_charge_in_the_clean_stack": 0.0}], "distances_across_the_defect_angstrom": {"Ge31–Ge27": 3.05, "Ge31–Ge39": 3.11, "Ge27–Ge39": 3.16, "Ge31–Ge18": 3.24, "Ge39–Ge18": 3.39, "Ge27–Ge18": 3.4}, "largest_move_of_a_host_atom_angstrom": {"within 5 Å": 0.58, "beyond": 0.23}, "localised_orbitals": [{"eV": 0.3, "spin": "both", "filling": 1.0, "share_on_the_near_atoms": 0.56, "largest_shares": {"Ge18": 0.15, "Ge39": 0.1, "Ge7": 0.06, "Ge55": 0.04}}, {"eV": 0.47, "spin": "both", "filling": 1.0, "share_on_the_near_atoms": 0.61, "largest_shares": {"Ge31": 0.18, "Ge18": 0.07, "Ge37": 0.06, "Ge29": 0.04}}, {"eV": 0.67, "spin": "both", "filling": 1.0, "share_on_the_near_atoms": 0.47, "largest_shares": {"Ge27": 0.12, "Ge39": 0.06, "Ge17": 0.04, "Ge40": 0.04}}], "included_correction_for_periodic_images_eV": 0.67, "near_atoms_angstrom": {"Ge31": [-1.1, -1.5, 0.14], "Ge27": [-1.18, 1.55, 0.16], "Ge39": [1.13, 0.01, 1.67], "Ge18": [1.13, -0.07, -1.72], "Ge20": [2.69, 1.89, -1.76], "Ge23": [-2.74, -1.95, -1.71], "Ge29": [-0.13, -3.86, -0.02], "Ge35": [-0.14, 3.86, 0.1], "Ge17": [-2.89, 2.01, -1.61], "Ge40": [2.72, -1.9, 2.05], "Ge55": [0.02, 0.01, 3.93], "Ge24": [2.83, -1.93, -1.96], "Ge37": [-2.81, -1.99, 1.96], "Ge48": [2.72, 1.89, 2.17], "Ge7": [-0.09, 0.06, -3.96], "Ge47": [-2.83, 1.99, 2.0], "Ge9": [-1.63, 1.96, -3.67]}}, "change of HSE06's formation energy in a cell of twice the area, eV": 0.05, "higher_forms_without_the_electronic_search": {"r²SCAN": [{"eV_higher": 0.96, "net_spin_moment_mu_B": 0}]}}], "HSE06's levels beyond that range, without the electronic search, eV": {"+2/+1": -0.5}, "charges_tried_and_not_held": {"r²SCAN": {"+4": "a hole lay in the stack's own filled states, wholly or in part", "+3": "a hole lay in the stack's own filled states, wholly or in part"}}, "agreement_of_the_functionals": {"formation_energies_of_one_sign": "6 of 6"}, "run_times": ["r²SCAN relaxation in our DFT code (202 atoms): 109 s on 16 vCPUs (AMD EPYC).", "search of the defect's forms with the learned potential PET-MAD, 2 runs (201 atoms): 149 to 210 s each on 16 vCPUs (AMD EPYC, Intel Xeon).", "r²SCAN single point with a search for lower states in our DFT code (202 atoms): 102 s on 32 vCPUs (AMD EPYC).", "r²SCAN rough single points on the proposed forms in our DFT code, 6 runs (201 atoms): 94 to 195 s each on 16 vCPUs (AMD EPYC 9755, Intel Xeon 6975P-C).", "r²SCAN relaxation in our DFT code, 52 runs (201 to 202 atoms): 12 to 37 s each on one H100.", "relaxations with a learned potential, and not DFT, 14 runs (201 atoms): 5 to 12 s each on one shared H100.", "r²SCAN single point with a search for lower states in our DFT code, 7 runs (201 atoms): 13 to 19 s each on one H100.", "HSE06 relaxation in our DFT code (202 atoms): 318 s on 32 vCPUs (AMD EPYC).", "HSE06 single point with a search for lower states in our DFT code (202 atoms): 50 s on one H200.", "HSE06 relaxation in our DFT code, 16 runs (201 to 403 atoms): 19 to 163 s each on one H100.", "HSE06 single point with a search for lower states in our DFT code, 15 runs (201 atoms): 45 to 103 s each on one H100.", "HISS single point with a search for lower states in our DFT code, 6 runs (201 atoms): 57 to 67 s each on one H100.", "HISS single point with a search for lower states in our DFT code (202 atoms): 68 s on one H200.", "TASK single point with a search for lower states in our DFT code, 6 runs (201 atoms): 13 to 19 s each on one H100.", "TASK single point with a search for lower states in our DFT code (202 atoms): 105 s on 32 vCPUs (AMD EPYC).", "HSE06 relaxation in our DFT code (404 atoms): 1,584 s on 60 vCPUs (AMD EPYC)."]}